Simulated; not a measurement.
{"formula": "EuHI", "space_group": "P4/nmm", "property": "Bader charges", "method": {"name": "r²SCAN+rVV10, with Bader's analysis of the density", "program": "our DFT code", "known_error": "In our tests on over 100 crystals, our DFT code's and VASP's mean charges of an element differed by 0.01 e in the median, and by about 0.3 e at most, in perchlorates, where our DFT code's match a calculation with all the electrons."}, "notes": ["A Bader charge is not an oxidation state: in a salt it's usually smaller, and in an alloy it also counts how the atoms share the space.", "Our own script averages the atoms' charges, and gives any maximum of the density on a bond between two like atoms of a non-metal or metalloid to those atoms.", "The values leave out spin–orbit coupling.", "The remaining notes are on the crystal's structure and ground state.", "r²SCAN can make the volume of a compound of divalent Eu 5% too small.", "r²SCAN puts europium's filled 4f states too high, so the real gap may be much wider than r²SCAN's.", "With spin–orbit coupling a gap in r²SCAN+rVV10 is usually too narrow, so it needn't be nearer the real one than the gap without.", "r²SCAN+rVV10 can choose the wrong magnetic order, or give one to a crystal that really has none."], "values": {"mean_charges_e": {"Eu": 1.44, "H": -0.71, "I": -0.73}, "mean_basin_volumes_Å3": {"Eu": 20.6, "H": 10.0, "I": 43.1}}, "structure": {"origin_choice": 2, "cell": {"a": 4.207, "c": 8.334}, "sites": [["Eu", "2c", 0.25, 0.25, 0.1499], ["H", "2a", 0.75, 0.25, 0], ["I", "2c", 0.25, 0.25, 0.6718]], "relaxed_in": "r²SCAN+rVV10", "starting_structure": "a calculated one, made by putting other elements into a structure from the Materials Project or the Crystallography Open Database and relaxing it with the learned potential PET-OMat"}, "ground_state": {"method": "r²SCAN+rVV10", "program": "our DFT code", "energy_above_hull_meV_per_atom": 0, "magnetic_order": "ferromagnetic"}, "run_times": {"this_property": ["Our DFT code, r²SCAN+rVV10 single point with Bader charges (6 atoms, 392 k-points, spin-polarised): 74 s on 4 vCPUs (Intel Xeon)."]}}